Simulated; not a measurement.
{"formula": "CaNiCoF6", "space_group": "P4_2nm", "property": "band gap and magnetic moments under pressure", "method": {"name": "r²SCAN+U (U = 2.4 eV on Ni and 2.3 eV on Co), from cells of slightly less and more volume with the shape and atoms relaxed, at 0 K", "program": "dft", "known_error": "In our tests of r²SCAN on nine mostly stiff crystals without moments, the gap's dE/d ln V was on average 1.0 eV from the measured one and its dE/dP 7 meV per GPa, though a soft crystal's error per GPa can be many times that, and those tests say nothing of a magnet's slopes."}, "notes": ["The remaining notes are on the crystal's structure and ground state.", "In our tests on five chlorides and bromides, the gap in r²SCAN with a U was up to 1.5 eV too narrow. We have tested no fluoride, whose gap may be several eV too narrow.", "r²SCAN+U can choose the wrong magnetic order, or give one to a crystal that really has none."], "values": {"gap_slope_with_pressure_meV_per_GPa": -13.2, "gap_slope_with_log_volume_eV": 1.32, "least_direct_gap_slope_with_log_volume_eV": 1.23, "log_moment_slope_with_log_volume": 0.04, "hydrostatic_bulk_modulus_GPa": 99.9}, "structure": {"cell": {"a": 4.86, "c": 9.736}, "sites": [["Ca", "2a", 0, 0, 0], ["Ni", "2a", 0, 0, 0.3329], ["Co", "2a", 0, 0, 0.6681], ["F", "4c", 0.1794, 0.1794, 0.4978], ["F", "4c", 0.2036, 0.2036, 0.1806], ["F", "4c", 0.2072, 0.2072, 0.8228]], "relaxed_in": "r²SCAN+U (U = 2.4 eV on Ni and 2.3 eV on Co)", "starting_structure": "a calculated one from the Alexandria database"}, "ground_state": {"method": "r²SCAN+U", "program": "dft", "energy_above_hull_meV_per_atom": 45, "band_gap_eV": 4.09, "magnetic_order": "ferrimagnetic"}, "notes_on_the_results": {"notes": ["With 2% less and more volume (steps of 0.02 in ln V), and the shape and atoms relaxed, in the same magnetic order, the pressure changes by +2.09 and −1.90 GPa, which is a bulk modulus of 99.9 GPa. Each 1% of volume changes a by 0.39% and c by 0.22%.", "The r²SCAN+U gap changes by −26 meV when squeezed and by +26 meV when stretched, so dE/d ln V is 1.32 eV and dE/dP is −13.2 meV per GPa.", "The least direct gap changes by −25 meV when squeezed and by +25 meV when stretched, so its dE/d ln V is 1.23 eV and its dE/dP is −12.3 meV per GPa.", "The integral of the spin density's size, which is 0.54 μB per atom, changes by −0.08% when squeezed and by +0.08% when stretched, so d ln m/d ln V is 0.04. The net moment doesn't change."]}, "run_times": {"this_property": ["r²SCAN+U relaxation in a fixed cell, 5 runs (18 atoms, 192 k-points, spin-polarised): from 22 s (1 step) to 40 s (4 steps) on 16 vCPUs (AMD EPYC), summing to 2.6 min.", "r²SCAN+U single point with band energies, 3 runs (18 atoms, 192 k-points, bands at 26 k-points, spin-polarised): 18 to 22 s each on 16 vCPUs (AMD EPYC), summing to 59 s.", "Together these used 57 vCPU-minutes."]}}